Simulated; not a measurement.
{"formula": "Ba2AuTeSe5", "space_group": "Cmc2_1", "property": "Bader charges", "method": {"name": "r²SCAN+rVV10, with Bader's analysis of the density", "program": "our DFT code", "known_error": "In our tests on over 100 crystals, our DFT code's and VASP's mean charges of an element differed by 0.01 e in the median, and by about 0.3 e at most, in perchlorates, where our DFT code's match a calculation with all the electrons."}, "notes": ["Sites are numbered by element in the order of the structure's list, and are given only where an element's atoms differ by 0.05 e or more.", "A Bader charge is not an oxidation state: in a salt it's usually smaller, and in an alloy it also counts how the atoms share the space.", "Our own script averages the atoms' charges, and gives any maximum of the density on a bond between two like atoms of a non-metal or metalloid to those atoms.", "Electrons between the atoms, as in an electride, count as an atom's unless the density has a maximum there.", "The values leave out spin–orbit coupling."], "values": {"mean_charges_e": {"Ba": 1.44, "Au": -0.05, "Te": 0.89, "Se": -0.74}, "charges_of_unlike_sites_e": {"Se1": -0.4, "Se2": -0.78, "Se3": -0.8, "Se4": -0.87, "Se5": -0.87}, "mean_basin_volumes_Å3": {"Ba": 26.3, "Au": 26.4, "Te": 23.8, "Se": 31.2}}, "structure": {"cell": {"a": 4.204, "b": 18.989, "c": 12.958}, "sites": [["Ba", "4a", 0, 0.117, 0], ["Ba", "4a", 0, 0.1216, 0.3835], ["Au", "4a", 0, 0.4742, 0.2575], ["Te", "4a", 0, 0.2079, 0.688], ["Se", "4a", 0, 0.0377, 0.6553], ["Se", "4a", 0, 0.2889, 0.0413], ["Se", "4a", 0, 0.2936, 0.3381], ["Se", "4a", 0, 0.3457, 0.6922], ["Se", "4a", 0, 0.4968, 0.9438]], "relaxed_in": "r²SCAN+rVV10", "starting_structure": "a calculated one from the Alexandria database"}, "ground_state": {"method": "r²SCAN+rVV10", "program": "our DFT code", "energy_above_hull_meV_per_atom": 73, "magnetic_order": "none"}, "run_times": {"this_property": ["Our DFT code, r²SCAN+rVV10 single point with Bader charges (18 atoms, 180 k-points): 53 s on 16 vCPUs (AMD EPYC)."]}}